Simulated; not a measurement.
{"series": "SiI2N(CH3)2* → SiIN(CH3)2* + I*, on the clean faces of conductors", "what_changes": "the face", "about": "These values are gathered from the members' own records, and the series may have further members that aren't given here. A pair of members is compared in the methods that have both. The methods disagree on it if two put it in opposite orders, each by more than any stated margin, and it's otherwise too close to tell if one is within that margin. Signs are counted likewise. A percentage is null where the mean size is within the margin. Agreement between methods doesn't show that they're right.", "quantities": [{"quantity": "the reaction's energy, in eV"}, {"quantity": "the barrier, as the rise from the reactants to the highest of them, the top and the products, in eV", "methods_and_checks": ["Plane-wave PAW DFT. rev-vdW-DF2 made the structures and vibrations, from starts that learned potentials proposed, and r²SCAN+rVV10, optB88-vdW and RPBE are single points on those structures. optB88-vdW is close kin to rev-vdW-DF2, so their agreement shows little, and RPBE has no dispersion, so it binds large fragments too weakly. A star marks what is adsorbed. Each fragment is alone in its cell on a clean face, where a film that grows is crowded and rough. Energies are electronic, with no zero-point energy unless they say so. Against 15 barriers of small molecules on Ru, Rh, Ir and NiAl, derived from measurements (three are those of functionals that match molecular beams, one of them RPBE), the mean absolute error was 0.41 eV (46% of the mean size) in rev-vdW-DF2, 0.50 (55%) in r²SCAN+rVV10, 0.35 (39%) in optB88-vdW and 0.16 (18%) in RPBE. On average rev-vdW-DF2 put the 7 from the gas 0.56 eV (77%) too low, the 5 splittings on the surface 0.29 eV (31%) too low and the 3 recombinations 0.28 eV (22%) too high. In rev-vdW-DF2, 29 differences between them of over 0.2 eV (0.87 on average) were 58% off, and 86% had the right sign. So rev-vdW-DF2 missed our pass mark (0.2 eV and 25%, with differences under 50% off and 85% right in sign). RPBE met it. Trends between faces are barely tested. No measured case had a halogen, a precursor or a large ligand, or was on Mo or a silicide."], "members": [{"member": "C49-TiSi₂(021)", "rev-vdW-DF2": 0.21, "r²SCAN+rVV10": 0.23, "optB88-vdW": 0.18, "RPBE": 0.12}, {"member": "C54-TiSi₂(111)", "rev-vdW-DF2": 0.28, "r²SCAN+rVV10": 0.37, "optB88-vdW": 0.27, "RPBE": 0.31}, {"member": "C54-TiSi₂(131)", "note": "In DFT a rough band between a minimum of the reactants and one of the products showed no saddle above both, so the top is the highest minimum on it. SiIN(CH3)2* is 0.84 eV higher in rev-vdW-DF2 in the lowest pose found with no bond past the usual limit.", "rev-vdW-DF2": 0.0, "r²SCAN+rVV10": 0.0, "optB88-vdW": 0.0, "RPBE": 0.0}, {"member": "HfSi(210)", "note": "On the lowest proposed path DFT found no saddle, and its start relaxed straight to the products.", "rev-vdW-DF2": 0.11, "r²SCAN+rVV10": 0.13, "optB88-vdW": 0.09, "RPBE": 0.07}, {"member": "Mo₃Si(110)", "note": "On a rigid slab the saddle has no imaginary mode, so its lowest one is left out of the rates.", "rev-vdW-DF2": 0.14, "r²SCAN+rVV10": 0.12, "optB88-vdW": 0.14, "RPBE": 0.08}, {"member": "Mo₅Si₃(110)", "rev-vdW-DF2": 0.11, "r²SCAN+rVV10": 0.12, "optB88-vdW": 0.13, "RPBE": 0.09}, {"member": "NbSi₂(10-12)", "r²SCAN+rVV10": 0.32, "optB88-vdW": 0.25, "RPBE": 0.29}, {"member": "ScSi(010)", "note": "The saddle's mode hardly changes the reacting Si–I distance, so it's mainly another motion, such as a turn, a slide or an approach to the slab.", "rev-vdW-DF2": 0.05, "r²SCAN+rVV10": 0.05, "optB88-vdW": 0.06, "RPBE": 0.07}, {"member": "TaSi₂(10-12)", "note": "I* moves an atom of the slab by 1.39 Å, so it doesn't simply lie on the face as that was cut.", "rev-vdW-DF2": 0.29, "r²SCAN+rVV10": 0.44, "optB88-vdW": 0.33, "RPBE": 0.43}, {"member": "TiSi(210)", "rev-vdW-DF2": 0.06, "r²SCAN+rVV10": 0.04, "optB88-vdW": 0.06, "RPBE": 0.09}, {"member": "Ti₅Si₃(0001)", "note": "SiI2N(CH3)2* has no spin in r²SCAN+rVV10, which would make the slab a stronger magnet. Its energy includes rev-vdW-DF2's change with spin less the clean slab's, of -0.01 eV. SiI2N(CH3)2* had the program's warning on its electronic state: unconfirmed state. SiIN(CH3)2* has no spin in r²SCAN+rVV10, which would make the slab a stronger magnet. Its energy includes rev-vdW-DF2's change with spin less the clean slab's, of -0.01 eV. SiIN(CH3)2* had the program's warning on its electronic state: unconfirmed state. I* has no spin in r²SCAN+rVV10, which would make the slab a stronger magnet. Its energy includes rev-vdW-DF2's change with spin less the clean slab's, of -0.03 eV. I* had the program's warning on its electronic state: unconfirmed state. The top has no spin in r²SCAN+rVV10, which would make the slab a stronger magnet. Its energy includes rev-vdW-DF2's change with spin less the clean slab's, of -0.02 eV. The top had the program's warning on its electronic state: unconfirmed state.", "rev-vdW-DF2": 0.71, "r²SCAN+rVV10": 0.82, "optB88-vdW": 0.67, "RPBE": 0.68}, {"member": "ZrSi₂(021)", "note": "In DFT a rough band between a minimum of the reactants and one of the products showed no saddle above both, so the top is the highest minimum on it.", "rev-vdW-DF2": 0.0, "r²SCAN+rVV10": 0.0, "optB88-vdW": 0.0, "RPBE": 0.0}, {"member": "hexagonal MoSi₂(10-11)", "note": "I* moves an atom of the slab by 0.85 Å, so it doesn't simply lie on the face as that was cut.", "rev-vdW-DF2": 0.02, "r²SCAN+rVV10": 0.03, "optB88-vdW": 0.02, "RPBE": 0.03}, {"member": "tetragonal MoSi₂(110)", "note": "In DFT a rough band between a minimum of the reactants and one of the products showed no saddle above both, so the top is the highest minimum on it. ", "rev-vdW-DF2": 0.01, "r²SCAN+rVV10": 0.0, "optB88-vdW": 0.0, "RPBE": 0.17}, {"member": "tetragonal MoSi₂(112)", "note": "On a rigid slab the saddle has no imaginary mode, so its lowest one is left out of the rates.", "rev-vdW-DF2": 0.03, "r²SCAN+rVV10": 0.04, "optB88-vdW": 0.03, "RPBE": 0.04}, {"member": "tetragonal WSi₂(112)", "rev-vdW-DF2": 0.04, "r²SCAN+rVV10": 0.06, "optB88-vdW": 0.05, "RPBE": 0.05}]}]}